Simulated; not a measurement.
{"formula": "SrVTeO6", "space_group": "P-31c", "property": "Bader charges", "method": {"name": "r²SCAN, with Bader's analysis of the density", "program": "our DFT code", "known_error": "In our tests on over 100 crystals, our DFT code's and VASP's mean charges of an element differed by 0.01 e in the median, and by about 0.3 e at most, in perchlorates, where our DFT code's match a calculation with all the electrons."}, "notes": ["A Bader charge is not an oxidation state: in a salt it's usually smaller, and in an alloy it also counts how the atoms share the space.", "Our own script averages the atoms' charges, and gives any maximum of the density on a bond between two like atoms of a non-metal or metalloid to those atoms.", "The values leave out spin–orbit coupling.", "The remaining notes are on the crystal's structure and ground state.", "r²SCAN can choose the wrong magnetic order, or give one to a crystal that really has none."], "caution": "The crystal's structure or ground state is in some doubt; see the notes after the results.", "values": {"mean_charges_e": {"Sr": 1.72, "V": 2.21, "Te": 3.4, "O": -1.22}, "mean_basin_volumes_Å3": {"Sr": 17.8, "V": 6.9, "Te": 8.7, "O": 15.0}}, "structure": {"cell": {"a": 5.165, "c": 10.699}, "sites": [["Sr", "2b", 0, 0, 0], ["V", "2c", "1/3", "2/3", 0.25], ["Te", "2d", "2/3", "1/3", 0.25], ["O", "12i", 0.0004, 0.3881, 0.6487]], "relaxed_in": "r²SCAN", "starting_structure": "a calculated one from the Alexandria database"}, "ground_state": {"method": "r²SCAN", "program": "our DFT code", "energy_above_hull_meV_per_atom": 22, "magnetic_order": "antiferromagnetic"}, "notes_on_the_results": {"notes": ["The remaining notes are on the crystal's structure and ground state.", "Without a U, the gap in r²SCAN of a compound with moments on an open d shell can be several times too narrow."]}, "run_times": {"this_property": ["Our DFT code, r²SCAN single point with Bader charges (36 atoms, 128 k-points, spin-polarised): 64 s on 16 vCPUs (AMD EPYC)."]}}